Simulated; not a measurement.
{"formula": "La2WO6", "space_group": "P2_12_12_1", "property": "point defect", "of": {"defect": "Zr on La's site", "site": ["La", "4a", 0.0676, 0.0844, 0.9154]}, "method": {"name": "HSE06 supercell at one k-point, with the atoms held where r²SCAN left them after a search in PBEsol, and corrected for its size", "program": "VASP 6.6.1, with our DFT code for the band gap and the permittivities, and pydefect 0.10.1 for the correction"}, "notes": ["Only the nearest neighbours are listed, so longer bonds may be left out.", "The remaining notes are on the crystal's structure and ground state.", "In a wide-gap oxide of Ti, V, Nb, Ta, Mo or W, the gap in r²SCAN is typically 0 to 15% below the measured edge of absorption, by our tests."], "caution": "Some of these results are doubtful; see the notes after them.", "values": {"host_band_gap_eV": 4.75, "stable_charges": [2, 1, 0], "further_charges_may_be_stable": true, "transition_levels": [{"charges": "+2/+1", "above_valence_band_eV": 1.05, "below_conduction_band_eV": 3.69}, {"charges": "+1/0", "above_valence_band_eV": 3.92, "below_conduction_band_eV": 0.83}]}, "structure": {"cell": {"a": 7.517, "b": 10.39, "c": 12.809}, "sites": [["La", "4a", 0.02, 0.2229, 0.4131], ["La", "4a", 0.0676, 0.0844, 0.9154], ["La", "4a", 0.2367, 0.0476, 0.1739], ["La", "4a", 0.2387, 0.5544, 0.3657], ["W", "4a", 0.0353, 0.3778, 0.1308], ["W", "4a", 0.051, 0.7287, 0.819], ["O", "4a", 0.0011, 0.2928, 0.8162], ["O", "4a", 0.0227, 0.5576, 0.7701], ["O", "4a", 0.0256, 0.2033, 0.081], ["O", "4a", 0.0286, 0.9433, 0.0704], ["O", "4a", 0.0496, 0.5451, 0.2069], ["O", "4a", 0.0986, 0.9474, 0.4814], ["O", "4a", 0.1514, 0.2485, 0.6107], ["O", "4a", 0.1746, 0.6571, 0.9351], ["O", "4a", 0.1747, 0.3042, 0.2485], ["O", "4a", 0.1768, 0.8821, 0.8505], ["O", "4a", 0.1788, 0.8518, 0.2943], ["O", "4a", 0.2509, 0.5897, 0.5556]], "relaxed_in": "r²SCAN", "starting_structure": "a calculated one from the Materials Project"}, "ground_state": {"method": "r²SCAN", "program": "our DFT code", "energy_above_hull_meV_per_atom": 7, "magnetic_order": "none"}, "notes_on_the_results": {"notes": ["Charges from +2 to −1 were calculated, in a supercell of 144 atoms whose images lie 12.8 Å apart. There, at one mean-value k-point, away from Γ, VASP relaxed 14 defect structures with PBEsol, and then, with r²SCAN, the best at each charge that the defect held. A relaxation stops, often at its first step in the second functional, once it is predicted to gain under 4 meV more in the first or 8 meV in the second, and that gain is counted. One that runs out of steps may have up to 50 meV left. The size correction (after Kumagai and Oba) uses a static permittivity of 28 to 48 by axis. Of three sites it is on the one that is lowest at a charge of +1, by 0.33 and 0.98 eV in PBEsol. Its other charges were started only there, and on another site its levels may differ. Of the four sites that La has, only three were calculated.", "VASP then ran HSE06 on four of the defect's structures and on the perfect cell, with the atoms held. Those are the states that were stable in r²SCAN or might become so, with any other spin that lay lowest in PBEsol but that neither of the two could hold, and the hybrid hasn't tested any other charge. The valence-band top is the perfect cell's highest level, moved by r²SCAN's step from its k-point to the true top, and the gap of 4.7 eV is HSE06's by our DFT code. These values leave out spin–orbit coupling, which narrows the ground state's gap by 0.09 eV.", "As the Fermi level rises through the gap, the defect's charge goes from +2 to +1, then 0. (+2/+1) lies 1.05 eV above the valence-band top and 3.69 eV below the conduction-band bottom. (+1/0) lies 3.92 eV above the valence-band top and 0.83 eV below the conduction-band bottom. No negative state was found to be stable in the gap (but no starting structure put a second electron into the first one's distortion).", "Counting from the valence-band top, the study from r²SCAN's energies, in the same gap, has (+2/+1) at 1.05 eV; (+1/0) at 3.75 eV. That study's energy at a charge of 0 isn't plain r²SCAN's, whose self-interaction tends to spread a carrier. The trapped electron's energy is taken from its orbital, as calculated in the same structure without that carrier.", "At a charge of +1, it has 7 O at 2.05 to 2.46 Å, where La had 8 O at 2.40 to 2.67 Å (of which 1 O is now 3.26 Å away), and 2 O atoms have moved 0.6 to 0.7 Å towards the defect's site. At a charge of 0, with one unpaired electron and 82% of the atoms' spin on one W, it has 7 O at 2.06 to 2.34 Å, where La had 8 O at 2.40 to 2.67 Å (of which 1 O is now 3.28 Å away). At a charge of +2, with one unpaired electron and 67% of the atoms' spin on one O, it has 7 O at 2.05 to 2.49 Å, where La had 8 O at 2.40 to 2.67 Å (of which 1 O is now 3.04 Å away), and 2 O atoms have moved 0.6 to 0.7 Å towards the defect's site.", "With self-interaction taken out, the study in r²SCAN traps an electron 1.00 eV from the conduction-band bottom, at a charge of 0. Methods can differ by half an eV or more on such a carrier, even on one structure.", "Where Zr has a partly filled d or f shell, its levels are less sure, since its structures and spins come from semilocal functionals, and a hybrid too can misplace such a shell. At a charge of −1 the extra electrons spread widely from each of the search's usual starting structures that settled in PBEsol, whose conduction band lies too low. A DX centre isn't ruled out.", "In the study in r²SCAN, the last hole at a charge of +2 is bound hardly more deeply, if at all, than one that traps itself in the perfect crystal, which gains 1.03 eV with its self-interaction avoided. So it may belong or pass to the host, and that charge may not be stable. In such a compound of W, HSE06's gap may be too wide as well as too narrow, and the levels' depths err with it.", "The remaining notes are on the crystal's structure and ground state.", "The crystal lies 7 meV per atom above another structure of this formula, one from the Materials Project in space group P2_12_12_1 too but with its atoms arranged differently."], "on_the_method": {"known_error": "Twenty donors' levels were 0.13 eV from measured ones on average, but the eight deeper than 0.1 eV were 0.3 off and the worst 1.2."}}, "run_times": {"this_property": ["Our DFT code, r²SCAN single point (72 atoms, 12 k-points): 78 s on 4 vCPUs (Intel Xeon Platinum 8259CL).", "Our DFT code, HSE06 single point with band energies (72 atoms, 4 k-points, bands at 5 k-points): 13 min on 32 vCPUs (AMD EPYC).", "Our DFT code, r²SCAN single point with band energies (72 atoms, 24 k-points, bands at 4 k-points): 2.6 min on 4 vCPUs (Intel Xeon 6975P-C).", "Our DFT code, r²SCAN DFPT Γ-point phonons, permittivity and Born charges with their ground state (72 atoms, 12 k-points, further k-points of its own for the field's response): 10 min on 16 vCPUs (AMD EPYC).", "pydefect, finite-size charge corrections, 26 runs: 2 to 6 s each on 4 vCPUs, summing to 81 s.", "Its runs, timed or not, include those on the perfect crystal, and the semilocal search for the defect's structures."]}}